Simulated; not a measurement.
{"formula": "Ti2NbPt", "space_group": "P4_2/mmc", "property": "orbital make-up of the electronic states", "method": {"name": "r²SCAN, with Löwdin's projections of the states", "program": "our DFT code", "known_error": "In our tests on 61 crystals, our DFT code and VASP agreed within 0.05 eV on a centre and 1 point on a share nine times in ten, but another choice of orbitals often changes a share by 10 to 60% of itself, and typically moves a centre by 0.1 eV, or by 0.3 for an early metal's d and 0.7 for a metal's p."}, "notes": ["Our DFT code projects the states on free atoms' orbitals, made orthogonal by Löwdin's method, and our own script averages over energy, so counts and shares are approximate.", "A shell's centre is the mean energy of the middle 80% of its filled states, over all its element's atoms, and its marks are the means around their 10% and 90% points. Its count includes its share of the bonds, so a formally empty shell has one too.", "Energies are from the Fermi level, and states are counted down to −12 eV, or −17 for Ti 3d and Nb 4d. A shell may have gaps between its marks, so its centre is a mean and needn't be a level. Weight in a distant band can pull a mark far out, and the centre too.", "Densities of states are of both spins, and are converged to about 5%, except beside narrow peaks and in dips. Those at the Fermi level are averaged over about 0.1 eV, so beside a steep edge they take in its tail.", "The rest of the states lies in shells that aren't named, such as most elements' outer s, or in no orbital, as between the atoms. Most metals' empty p shells aren't projected on, so their neighbours' counts and shares take in part of that weight.", "These states are calculated without spin–orbit coupling, which would split Pt 5d."], "caution": "The crystal's structure or ground state is in some doubt; see the notes after the results.", "structure": {"cell": {"a": 5.083, "c": 5.074}, "sites": [["Ti", "4j", 0.2483, 0, 0], ["Nb", "2f", 0.5, 0.5, 0.25], ["Pt", "2c", 0, 0.5, 0]], "relaxed_in": "r²SCAN", "starting_structure": "a calculated one from the Open Quantum Materials Database"}, "values": {"filled_shells": {"Ti 3d": {"electrons_per_atom": 2.9, "centre_eV": -1.43, "lower_mark_eV": -4.4, "upper_mark_eV": -0.3}, "Nb 4d": {"electrons_per_atom": 4.4, "centre_eV": -2.2, "lower_mark_eV": -4.9, "upper_mark_eV": -0.6}, "Pt 5d": {"electrons_per_atom": 8.8, "centre_eV": -4.24, "lower_mark_eV": -4.9, "upper_mark_eV": -2.7}}, "states_at_the_fermi_level_per_eV_per_atom": 0.65, "mean_states_per_eV_per_atom_in_ranges_from_the_fermi_level": {"−1.5 to 0 eV": 1.22, "−0.3 to 0 eV": 0.7, "0 to 0.3 eV": 0.6, "0 to 1.5 eV": 1.03}, "shares_at_the_fermi_level_percent": {"Ti 3d": 59, "Nb 4d": 20, "Pt 5d": 8, "the rest": 13}, "states_at_the_fermi_level_per_eV_per_atom_of_its_element": {"Ti 3d": 0.76, "Nb 4d": 0.51, "Pt 5d": 0.22}}, "ground_state": {"method": "r²SCAN", "program": "our DFT code", "energy_above_hull_meV_per_atom": 6, "magnetic_order": "antiferromagnetic"}, "notes_on_the_results": {"notes": ["Within 1.5 eV of the Fermi level the density of states, per eV and atom and averaged over about 0.1 eV, is highest (1.63) at +0.85 eV. Within 1.5 eV of the Fermi level it is lowest (0.57) at +0.15 eV.", "The remaining notes are on the crystal's structure and ground state.", "The crystal lies 6 meV per atom above another structure of this formula, one from OQMD in space group Ama2.", "DFT often gives a metal weak moments that the real one lacks, so this one's may not be real."]}, "run_times": {"this_property": ["Our DFT code, r²SCAN single point with density of states (16 atoms, 175 k-points, 1,053-point k-mesh for the density of states, spin-polarised): 46 s on 16 vCPUs (AMD EPYC)."]}}